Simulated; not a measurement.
{"formula": "C9H11ClN2O", "space_group": "P-1", "property": "spin–orbit splittings at the band edges", "method": {"name": "r²SCAN with spin–orbit coupling", "program": "dft", "known_error": "In our tests on 11 semiconductors with no atom heavier than tellurium, r²SCAN's split-off energies were typically 5% under the measured ones (in Carrier and Wei, arXiv:cond-mat/0403409), while its gaps are usually too narrow, and its spin splittings have had only one test against measurement (Sakano et al., arXiv:1205.3005)."}, "notes": ["The bands, and so the gap, were made self-consistent with spin–orbit coupling, with no atom moved.", "The crystal has an inversion, which with time reversal keeps every level twofold, so no band's spins are split.", "Coordinates of k are in the reciprocal axes of the conventional cell.", "The remaining notes are on the crystal's structure and ground state.", "In a crystal of molecules, the gap in r²SCAN+rVV10 was typically 35 to 45% narrower than by G₀W₀ in our tests."], "values": {"r²SCAN_gap_without_the_coupling_eV": 2.99, "r²SCAN_gap_with_the_coupling_eV": 2.99, "valence_top_at": "zone-boundary point k = (0, 0.5, 0)", "conduction_bottom_at": "zone-boundary point k = (0, 0, 0.5)", "valence_spin_splitting_meV": 0, "valence_spin_splitting_coefficient_α_eV_Å": 0, "conduction_spin_splitting_meV": 0, "conduction_spin_splitting_coefficient_α_eV_Å": 0}, "structure": {"cell": {"a": 6.96, "b": 8.782, "c": 8.856, "alpha": 108.49, "beta": 102.97, "gamma": 106.05}, "sites": [["C", "2i", -0.0126, 0.1791, 0.199], ["C", "2i", -0.0031, 0.2206, 0.061], ["C", "2i", 0.0901, 0.3062, 0.3626], ["C", "2i", 0.1076, 0.3902, 0.087], ["C", "2i", 0.2001, 0.4774, 0.389], ["C", "2i", 0.2067, 0.5192, 0.2497], ["C", "2i", 0.3116, 0.6105, 0.5593], ["C", "2i", 0.4765, 0.7448, 0.8379], ["C", "2i", 0.4849, 0.8675, 0.7738], ["H", "2i", 0.079, 0.8789, 0.067], ["H", "2i", 0.0991, 0.9525, 0.8193], ["H", "2i", 0.0849, 0.2723, 0.4696], ["H", "2i", 0.0755, 0.8754, 0.351], ["H", "2i", 0.1208, 0.4209, -0.0201], ["H", "2i", 0.2484, 0.0394, 0.4981], ["H", "2i", 0.2963, 0.65, 0.2682], ["H", "2i", 0.341, 0.4685, 0.7112], ["H", "2i", 0.3413, 0.8397, 0.5204], ["H", "2i", 0.4482, -0.0067, 0.1661], ["H", "2i", 0.4599, 0.2454, 0.0349], ["O", "2i", 0.2302, 0.9348, 0.4034], ["N", "2i", 0.368, 0.587, 0.703], ["N", "2i", 0.3836, 0.7818, 0.6021], ["Cl", "2i", 0.2779, 0.2289, 0.7374]], "relaxed_in": "r²SCAN+rVV10", "starting_structure": "a measured one from the Crystallography Open Database"}, "ground_state": {"method": "r²SCAN+rVV10", "program": "dft", "energy_above_hull_meV_per_atom": 156, "magnetic_order": "none"}, "notes_on_the_results": {"notes": ["Without the coupling, neither edge is a threefold level that lies clear of the other bands, so no split-off energy is given.", "The remaining notes are on the crystal's structure and ground state.", "Its volume ends 7% smaller than in the measured structure from which it began. The calculation leaves out thermal and zero-point expansion."]}, "run_times": {"this_property": ["r²SCAN single point, 2 runs (48 atoms): 8 s (36 k-points) and 15 s (96 k-points) on 16 vCPUs (AMD EPYC).", "r²SCAN single point with band energies, 2 runs (48 atoms, 36 k-points): 10 s (bands at 29 k-points) and 19 s (bands at 92 k-points) on 16 vCPUs (AMD EPYC).", "r²SCAN+SOC single point with band energies (48 atoms, 36 k-points, with a search for the band edges over many further k-points): 23 s on 16 vCPUs (AMD EPYC).", "Together these used 20 vCPU-minutes."]}}